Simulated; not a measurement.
{"formula": "ScAgSn", "space_group": "F-43m", "property": "Bader charges", "method": {"name": "r²SCAN, with Bader's analysis of the density", "program": "our DFT code", "known_error": "In our tests on over 100 crystals, our DFT code's and VASP's mean charges of an element differed by 0.01 e in the median, and by about 0.3 e at most, in perchlorates, where our DFT code's match a calculation with all the electrons."}, "notes": ["A Bader charge is not an oxidation state: in a salt it's usually smaller, and in an alloy it also counts how the atoms share the space.", "Our own script averages the atoms' charges, and gives any maximum of the density on a bond between two like atoms of a non-metal or metalloid to those atoms.", "Electrons between the atoms, as in an electride, count as an atom's unless the density has a maximum there.", "The values leave out spin–orbit coupling."], "caution": "The crystal's structure or ground state is in some doubt; see the notes after the results.", "structure": {"cell": {"a": 6.48}, "sites": [["Sc", "4a", 0, 0, 0], ["Ag", "4c", 0.25, 0.25, 0.25], ["Sn", "4b", 0.5, 0.5, 0.5]], "relaxed_in": "r²SCAN", "starting_structure": "a calculated one from the Alexandria database"}, "values": {"mean_charges_e": {"Sc": 1.58, "Ag": -1.11, "Sn": -0.48}, "mean_basin_volumes_Å3": {"Sc": 12.7, "Ag": 24.9, "Sn": 30.5}}, "ground_state": {"method": "r²SCAN", "program": "our DFT code", "energy_above_hull_meV_per_atom": 21, "magnetic_order": "none"}, "notes_on_the_results": {"notes": ["The remaining notes are on the crystal's structure and ground state.", "The crystal lies 21 meV per atom above another structure of this formula, one built by analogy with a form of LuAgSn, in space group P6_3mc.", "Another structure of this formula, a measured one (COD 4307155) in space group Ima2, lies 12 meV per atom below the crystal.", "The ground state's bands, in r²SCAN, touch or overlap only slightly, and that functional can close a real gap."]}, "run_times": {"this_property": ["Our DFT code, r²SCAN single point with Bader charges (3 atoms, 15×15×15 k-mesh): 18 s on 4 vCPUs (Intel Xeon)."]}}